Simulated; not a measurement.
{"formula": "Zr2AuGa3", "space_group": "Fmmm", "property": "optical response and colour of a metal", "method": {"name": "r²SCAN", "program": "dft", "known_error": "In our tests on 21 metals, its reflectance near 633 nm missed the measured one by 4 percentage points in the median, but by 19 to 28 in copper, TiN and AuAl₂, and in an earlier test by 38 in VN."}, "notes": ["The spectrum is that of independent particles, without local fields or spin–orbit coupling. The free electrons' damping isn't calculated, but taken as 0.1 eV. The transitions between bands are smeared by 0.1 eV, and their lifetimes, which would smooth peaks and dips, are left out.", "A reflectance is a flat surface's at normal incidence, and the colour is that of its mirror reflection in daylight. They and ε are means over polarisations. The film is free-standing and has that mean ε, and the sunlight is AM1.5G. The sphere is far smaller than the wavelength, and a value for a range is a mean over photon energy.", "The lowest plasmon is taken as the first energy at which ε₁ rises through zero with an ε₂ under 2, or under 5 if that zero is sharp. The strongest peak of energy loss can lie far higher. Over 8 eV ε₁ often grazes zero, so the plasmon can be many eV wide, and another zero could have counted. Its energy hasn't been tested against measurement."], "caution": "The crystal's structure or ground state is in some doubt; see the notes after the results.", "structure": {"cell": {"a": 6.511, "b": 8.701, "c": 15.145}, "sites": [["Zr", "8f", 0.25, 0.25, 0.25], ["Zr", "8g", 0.2498, 0, 0], ["Au", "8i", 0, 0, 0.333], ["Ga", "8i", 0, 0, 0.1655], ["Ga", "16m", 0, 0.2485, 0.0827]], "relaxed_in": "r²SCAN", "starting_structure": "a calculated one from the Alexandria database"}, "values": {"unscreened_plasma_energy_of_free_electrons_eV": 2.82, "least_unscreened_plasma_energy_over_polarisations_eV": 1.98, "polarisation_of_plasmon_and_onset": "along a", "lowest_plasmon_eV": 15.0, "interband_onset_eV": null, "reflectance_percent": {"450 nm": 52, "550 nm": 51, "633 nm": 51, "650 nm": 51}, "permittivity_at_633_nm": {"ε1": 6.7, "ε2": 20}, "interband_ε2": {"0.5 eV": 42, "0.75 eV": 39, "1 eV": 34, "1.25 eV": 29, "1.5 eV": 25, "2 eV": 20, "3 eV": 19, "5 eV": 11}, "colour_CIELAB": {"L*": 77, "a*": 1, "b*": -1, "C*": 1}, "sunlight_absorbed_by_an_opaque_piece_percent": 46, "daylight_through_a_10_nm_film_percent": 21, "width_of_hyperbolic_range_eV": 0.0, "absorption_of_a_small_sphere_in_water_um2_per_um3": {"400 to 700 nm": 11, "700 to 1350 nm": 4.5}, "mean_interband_ε2_from_800_to_2500_nm": 33}, "ground_state": {"method": "r²SCAN", "program": "dft", "energy_above_hull_meV_per_atom": 61, "magnetic_order": "none"}, "notes_on_the_results": {"notes": ["The free electrons' plasma energy is 2.82 eV (3.8 along a, 2.4 along b and 2.0 along c). The plasmon is given for light polarised along a, where the crystal conducts best. That polarisation's ε₁ first rises through zero at 1.13 eV, but with an ε₂ of 31 that is too damped to count as a plasmon. The lowest zero that is sharp, or has little loss, is the plasmon at 15.00 eV.", "For light polarised along a, the ε₂ of the transitions between bands is already over 1 at 0.3 eV, the lowest energy that is looked at, so no onset is given. A clear window, in which it stays under 1 just above the plasmon, is looked for only where the plasmon lies under 5 eV.", "At 633 nm, by axis, ε is −1.8 + 21i along a, 11 + 20i along b and 11 + 19i along c. Depending on the polarisation, it reflects 56% along a, 49% along b and 47% along c, a contrast of 9 points.", "The absorption of a small sphere of it in water has no strong, clear peak between 0.5 and 5 eV, but rises to 49 μm² per μm³ by 5 eV. The sphere's plasmon needs ε₁ near −3.5 and a small ε₂.", "From 0.3 eV, the lowest energy that is looked at, to 1.12 eV, ε₁ is negative for one polarisation and positive for another, and that is the widest of several such stretches. But to count as hyperbolic it has to be larger in size than ε₂ in both, and no such range is 0.05 eV wide. Within that stretch it comes nearest at 0.46 eV, where ε is −50 + 82i along a, 12 + 35i along b and 25 + 40i along c.", "The remaining notes are on the crystal's structure and ground state.", "Another structure of this formula, one built by analogy with a form of Zr₂CuGa₃, in space group Cm, lies 45 meV per atom below the crystal."]}, "run_times": {"this_property": ["r²SCAN single point with independent-particle optics (12 atoms, 297 k-points, 167 bands, k·p interpolation between the k-points): 4.1 min on 4 vCPUs (Intel Xeon)."]}}